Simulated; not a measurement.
{"step": "N2H4* → NH2NH* + H*", "covered_by": "acac*, 3 in the cell, or 1.9 a nm²", "abbreviations": {"acac": "acetylacetonate, C5H7O2"}, "face": "Ir(111)", "about": "Part of a network of reactions for the thermal atomic layer deposition of Ir on itself. The slab was cut from the crystal at rev-vdW-DF2's lattice (a = 3.859 Å), and is 11.1 Å thick, with its lowest 67% of atoms held. In rev-vdW-DF2's tests of this slab with Cl, CO and an adatom, a finer k-mesh than the energies' moved an energy of adsorption by up to 0.02 eV (1.0%), a wider cell (where the site was the same) by 0.05 eV (2.3%), and more held layers by 0.06 eV (2.9%), where the percentages are of those energies' mean size.", "method": "Plane-wave PAW DFT in our DFT code. rev-vdW-DF2 made the structures and vibrations, from starts that learned potentials proposed, and r²SCAN+rVV10, optB88-vdW and RPBE are single points on those structures. optB88-vdW is close kin to rev-vdW-DF2, so their agreement shows little. RPBE has no dispersion, so it binds large fragments too weakly, to the slab and to each other. A star marks what is adsorbed. Energies are electronic, with no zero-point energy unless they say so. PET-MAD ran with D3 dispersion. The slab is Ir150, with its lowest 100 atoms held, in a cell of 1.61 nm² by 30 Å, with a dipole correction. Its k-mesh is 2×2 shifted for structures and 3×3 shifted for energies, which are extrapolated from a Gaussian smearing of 0.2 eV. Each energy had a search for lower electronic states. rev-vdW-DF2's also tested for a magnet, and the other methods have spin only where it found one. In a bond or a structure the slab's atoms are marked (s) and the layer's (l), and z is from the slab's highest atom under the layer alone. Atoms count as bonded within 1.22 times the sum of their covalent radii plus 0.1 Å, and hollows of different stacking aren't told apart. Wavenumbers are with the slab held still, so by the reduced mass the stretch of a bond to one of its atoms is too low, by up to about half where that atom is much the lighter. The layer is held still too, so the stretch of a heavy atom's bond to one of its light atoms can be several times too low. The layer's copies are spectators, and whatever the equation names is added to them. Every structure has that same count, which stay whole on the slab but are arranged anew, and its energy is taken against the layer alone, as its own search arranged it, which needn't be the lowest way. What is added can squeeze the spectators into the rest of a small cell, which can cost more than on a wide face at this coverage. Only a metal atom that is added, bare or in a complex, may bond to spectators, and not if one of its ligands is their like. Any other bond to one counts as another species, and so as another step. Whether such a layer would form, or last at a process's temperature, isn't tested here. Each reactant and product is at its lowest found, in a cell of its own with the whole layer.", "the_layer_alone_in_rev-vdW-DF2": {"copies_by_their_bonds": {"C to 1 Ir (×2); O to 1 Ir (×2)": 3}}, "search": "The learned potential PET-MAD began 18 scans and 40 guesses with the bonds half made, tried tops in 64 further arrangements of the spectators, and refined the lowest. DFT tried 3 of its lowest paths, and a lower one may exist. Moves between sites, of the spectators too, are taken to be faster than the step.", "known_errors": ["Against 15 barriers of small molecules on Ru, Rh, Ir and NiAl, derived from measurements (three are those of functionals that match molecular beams, one of them RPBE), the mean absolute error was 0.41 eV (46% of the mean size) in rev-vdW-DF2, 0.50 (55%) in r²SCAN+rVV10, 0.35 (39%) in optB88-vdW and 0.16 (18%) in RPBE. On average rev-vdW-DF2 put the 7 from the gas 0.56 eV (77%) too low, the 5 splittings on the surface 0.29 eV (31%) too low and the 3 recombinations 0.28 eV (22%) too high. In rev-vdW-DF2, 29 differences between them of over 0.2 eV (0.87 on average) were 58% off, and 86% had the right sign. So rev-vdW-DF2 missed our pass mark (0.2 eV and 25%, with differences under 50% off and 85% right in sign). RPBE met it. Trends between faces are barely tested. No measured case had a halogen, a precursor or a large ligand, or was on Mo or a silicide.", "That check is of clean faces. Among spectators only two values were checked, water's binding among O on Ru and CO's barrier to burning among O on Rh (with 0.44 of a layer, against the measured 0.5), and the mean absolute error was 0.18 eV (20% of the mean size) in rev-vdW-DF2, 0.33 (37%) in r²SCAN+rVV10, 0.18 (21%) in optB88-vdW and 0.27 (30%) in RPBE. These are too few for a pass.", "A lower arrangement may exist. A fragment that is no step's reactant has seldom had such a start.", "Of 161 random states and tops on covered faces, a search twice as long from another seed found one lower by over 0.1 eV for 29 (18%), by 1.12 eV at most, and only a higher one for 25. It found one for 1 of the 2 that had none.", "In 14 random cases with no spin in the narrower cells, VASP's r²SCAN+rVV10 gave the saddles' heights over their two ends within 0.008 eV of this program's on average (1.0% of their mean size), and 0.04 eV at worst."], "outcome": "The top is a saddle that was converged on DFT's forces, with a negative curvature along its mode. DFT relaxations from its two sides gave the structures before and after it. Those could stop at 0.05 eV/Å, so either may be a shelf and no true minimum.", "top_above_the_reactants_eV": {"covered": {"rev-vdW-DF2": 0.67, "r²SCAN+rVV10": 0.66, "optB88-vdW": 0.76, "RPBE": 1.01, "range": "0.35 eV, 45% of their mean size (0.10 eV without RPBE)"}, "clean": {"rev-vdW-DF2": 0.69, "r²SCAN+rVV10": 0.74, "optB88-vdW": 0.71, "RPBE": 0.72}}, "top_above_the_free_molecule_eV": {"covered": {"rev-vdW-DF2": -0.92, "r²SCAN+rVV10": -1.15, "optB88-vdW": -0.85, "RPBE": 0.25, "range": "1.40 eV, 177% of their mean size (0.30 eV without RPBE)", "signs": "differ, but only by RPBE's"}, "clean": {"rev-vdW-DF2": -1.04, "r²SCAN+rVV10": -1.26, "optB88-vdW": -0.93, "RPBE": -0.02}}, "top_above_the_products_eV": {"covered": {"rev-vdW-DF2": 0.75, "r²SCAN+rVV10": 0.84, "optB88-vdW": 0.75, "RPBE": 0.76, "range": "0.09 eV, 12% of their mean size (0.09 eV without RPBE)"}, "clean": {"rev-vdW-DF2": 1.02, "r²SCAN+rVV10": 1.14, "optB88-vdW": 1.01, "RPBE": 0.96}}, "reaction_energy_eV": {"covered": {"rev-vdW-DF2": -0.08, "r²SCAN+rVV10": -0.18, "optB88-vdW": 0.0, "RPBE": 0.25, "range": "0.43 eV, 337% of their mean size (0.18 eV without RPBE)", "signs": "differ, but only by RPBE's"}, "clean": {"rev-vdW-DF2": -0.33, "r²SCAN+rVV10": -0.4, "optB88-vdW": -0.3, "RPBE": -0.24}}, "rise_of_the_top_from_the_clean_face_eV": {"rev-vdW-DF2": 0.11, "r²SCAN+rVV10": 0.1, "optB88-vdW": 0.08, "RPBE": 0.27, "range": "0.19 eV, 136% of their mean size (0.03 eV without RPBE)", "signs": "agree"}, "rates": {"about": "By transition-state theory, at kT/h over the highest in free energy of the top and the two sides, with no tunnelling, diffusion or count of equivalent paths. Where two fragments meet, a constant is per site, and is to be multiplied by both coverages. The adsorbate's atoms vibrate harmonically on a rigid slab, with imaginary modes and those under 50 cm⁻¹ raised to that, which understates the entropy of what is loosely bound. They leave out the layer's own vibrations and the entropy of its arrangements.", "°C": [200, 300, 400], "forward": {"rev-vdW-DF2_zero_point_change_to_the_top_eV": -0.2, "rev-vdW-DF2_prefactor_over_the_top_at_300_°C_per_s": "5.4e+11", "log10_rate_constant_per_s": {"rev-vdW-DF2": [6.7, 7.6, 8.2], "r²SCAN+rVV10": [6.8, 7.7, 8.3], "optB88-vdW": [5.8, 6.8, 7.6], "RPBE": [3.0, 4.6, 5.7], "range": [3.8, 3.1, 2.6], "range_without_RPBE": [1.0, 0.9, 0.7]}}, "backward": {"rev-vdW-DF2_zero_point_change_to_the_top_eV": -0.07, "rev-vdW-DF2_prefactor_over_the_top_at_300_°C_per_s": "7.3e+12", "log10_rate_constant_per_s": {"rev-vdW-DF2": [5.6, 6.9, 7.8], "r²SCAN+rVV10": [4.6, 6.1, 7.1], "optB88-vdW": [5.5, 6.9, 7.8], "RPBE": [5.5, 6.8, 7.7], "range": [1.0, 0.8, 0.7], "range_without_RPBE": [1.0, 0.8, 0.7]}}, "from_the_gas": {"about": "Of an ideal gas that is trapped at every collision, and then either leaves or takes this step, on 15 sites a nm². It assumes a free way to where the path begins, which may be a ready hole in the layer, so the real chance may be orders of magnitude lower.", "collisions_per_site_and_s_at_10_Pa": [14000.0, 13000.0, 12000.0], "log10_chance_per_collision_if_the_way_in_is_free": {"rev-vdW-DF2": [0.0, 0.0, 0.0], "r²SCAN+rVV10": [0.0, 0.0, 0.0], "optB88-vdW": [0.0, 0.0, 0.0], "RPBE": [-6.5, -6.2, -5.9], "range": [6.5, 6.2, 5.9], "range_without_RPBE": [0.0, 0.0, 0.0]}}}, "in_rev-vdW-DF2": {"apart": {"N2H4*": "N to 1 Ir", "H*": "H to 1 Ir", "NH2NH*": "N to 2 Ir; N to 1 Ir"}, "along_the_path": {"before": {"eV_against_the_top_on_the_structures_mesh": -0.68, "parting_N1–H3_Å": 1.03, "bonded": "N to 1 Ir (×2)"}, "top": {"eV_against_the_top_on_the_structures_mesh": 0.0, "parting_N1–H3_Å": 1.45, "bonded": "N to 1 Ir (×2); H to 1 Ir"}, "after": {"eV_against_the_top_on_the_structures_mesh": -0.63, "parting_N1–H3_Å": 2.71, "bonded": "N to 1 Ir (×2); H to 1 Ir"}}, "at_the_top": {"bonds_to_the_slab_Å": {"N1–Ir(s)": [2.11], "H3–Ir(s)": [1.76], "N4–Ir(s)": [2.14]}, "own_bonds_Å": {"N1–H2": 1.03, "N1–N4": 1.45, "N4–H5": 1.03, "N4–H6": 1.03}, "bader_charge_e": 0.05, "bader_charges_e": {"N1": -0.62, "H2": 0.34, "H3": 0.18, "N4": -0.67, "H5": 0.39, "H6": 0.44}, "work_function_eV": {"the_layer_alone": 4.07, "with_it": 3.72}, "wavenumbers_cm-1": "1097i 210 228 333 395 496 641 733 888 899 1110 1176 1202 1280 1526 3200 3235 3339", "to_the_nearest_spectators_Å": ["H6–O(l) 2.00", "H2–H(l) 2.61", "H3–H(l) 2.81"], "structure_Å": "N1 0.00 0.00 1.93; H2 0.07 -0.66 2.72; H3 -1.07 0.87 1.48; N4 1.09 0.96 1.99; H5 0.84 1.74 2.61; H6 1.95 0.47 2.30; Ir(s) -0.05 -0.77 -0.04; Ir(s) -1.44 1.61 -0.08; Ir(s) 1.33 1.60 -0.04; O(l) 3.05 -1.15 1.89; H(l) -2.14 -1.47 3.85; H(l) -2.97 2.36 2.92"}}, "notes": ["Some of the clean face's values are from a cell of another width."], "doubts": ["The barrier to getting through the layer from the gas has no estimate here, and may be what limits this step."], "run_times": ["a search for a fragment's layers with the learned potential PET-MAD (276 atoms): 7,503 s on 16 vCPUs (AMD EPYC).", "anneals by molecular dynamics, and relaxations with a learned potential, and not DFT (192 atoms): 112 s on one shared H100.", "relaxations with a learned potential, and not DFT (192 atoms): 3 s on one shared H100.", "rev-vdW-DF2 relaxation of a slab in our DFT code, 4 runs (192 atoms): 478 to 902 s each on 16 vCPUs (AMD EPYC).", "a run of our DFT code that needed more memory, 3 runs (192 to 198 atoms): 279 to 340 s each on 16 vCPUs (AMD EPYC).", "rev-vdW-DF2 single point on a slab in our DFT code, with a search for lower electronic states, 3 runs (192 to 198 atoms): 755 to 2,862 s each on 32 vCPUs (AMD EPYC, Intel Xeon).", "a search for a fragment's poses with the learned potential PET-MAD (156 atoms): 227 s on 16 vCPUs (AMD EPYC).", "a search for a step's saddles with the learned potential PET-MAD, 2 runs (156 to 198 atoms): 801 to 3,080 s each on 16 vCPUs (AMD EPYC, Intel Xeon).", "a search for a fragment's poses among spectators with the learned potential PET-MAD (198 atoms): 784 s on 16 vCPUs (AMD EPYC).", "rev-vdW-DF2 search for a saddle and its ends in our DFT code, with the learned potential PET-MAD choosing the steps (198 atoms): 2,725 s on 16 vCPUs (Intel Xeon).", "r²SCAN+rVV10 single point on a slab in our DFT code, with a search for lower electronic states, 2 runs (192 to 198 atoms): 895 to 957 s each on 16 vCPUs (AMD EPYC, Intel Xeon).", "optB88-vdW single point on a slab in our DFT code, with a search for lower electronic states, 2 runs (192 to 198 atoms): 366 to 549 s each on 16 vCPUs (AMD EPYC, Intel Xeon).", "RPBE single point on a slab in our DFT code, with a search for lower electronic states, 2 runs (192 to 198 atoms): 283 to 684 s each on 16 vCPUs (AMD EPYC, Intel Xeon).", "rev-vdW-DF2 single point on a slab in our DFT code, with a search for lower electronic states (192 atoms): 160 s on 16 vCPUs (AMD EPYC).", "rev-vdW-DF2 force constants of an adsorbate by finite differences in our DFT code (198 atoms): 10,668 s on 16 vCPUs (Intel Xeon)."]}